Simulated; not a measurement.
{"formula": "SrLaCuTe3", "space_group": "Cmcm", "property": "large polarons", "method": {"name": "r²SCAN+rVV10, by Fröhlich's model and Feynman's solution of it, from the band masses, the Born charges and the vibrations at Γ, with the response to a field in r²SCAN", "program": "dft", "known_error": "In our tests on six simple semiconductors and halides, the electrons' coupling lay within 20% of the value that follows from measurements in five (listed by Devreese, arXiv:cond-mat/0004497) and was half of it in CuCl (whose measured phonon we took from memory), and holes, edges of d or f bands and compounds of Pb, Bi or Po weren't tested."}, "notes": ["Spin–orbit coupling is left out. Where an edge is made of the levels of Te, other than s levels, it can change that carrier's mass severalfold, and the other values change with the mass.", "Masses are in electron masses, at the polar phonons' energy from each band edge, and α is the Fröhlich coupling. The model leaves out short-range forces, which can trap a carrier whatever its α.", "Here k is in the reciprocal vectors of the cell that is given.", "The remaining notes are on the crystal's structure and ground state.", "r²SCAN+rVV10 puts Cu's and Ag's filled d levels too high, so such a compound's gap is typically 0.6 to 1.1 eV too narrow, and can close.", "With spin–orbit coupling a gap in r²SCAN+rVV10 is usually too narrow, so it needn't be nearer the real one than the gap without."], "caution": "Some of these results are doubtful; see the notes after them.", "values": {"electron_frohlich_coupling": 1.52, "electron_polaron_binding_meV": 27, "electron_polaron_mass_m_e": 0.89, "hole_frohlich_coupling": 1.45, "hole_polaron_binding_meV": 26, "hole_polaron_mass_m_e": 1.1, "mean_longitudinal_polar_phonon_meV": 18}, "structure": {"cell": {"a": 4.43, "b": 14.425, "c": 11.858}, "sites": [["Sr", "4c", 0, 0.2481, 0.25], ["La", "4a", 0, 0, 0], ["Cu", "4c", 0, 0.5302, 0.25], ["Te", "4c", 0, 0.9219, 0.25], ["Te", "8f", 0, 0.3545, 0.5773]], "relaxed_in": "r²SCAN+rVV10", "starting_structure": "a calculated one from the Open Quantum Materials Database"}, "ground_state": {"method": "r²SCAN+rVV10", "program": "dft", "energy_above_hull_meV_per_atom": 39, "magnetic_order": "none"}, "notes_on_the_results": {"notes": ["ε∞ is 7.90 and ε₀ is 15.3, and 1/ε∞ − 1/ε₀, as a mean over directions, is 0.0611. The longitudinal polar modes that screen most lie between 9 and 22 meV.", "Electrons, at the zone-boundary point k = (0, 1, 0): the conductivity mass is 0.65, and α uses ⟨√m⟩² = 0.75. Summed over the polar modes, α is 1.52, and with a mean phonon of 17 meV the length √(ħ/2mω) is 17.1 Å. The polaron is bound by 27.0 meV, and its mass is 0.89. With the band's anisotropy, the coupling adds to the polaron's mass, to first order, as α = 1.70 would in a round band. By direction and band, the masses run from about 0.35 to 1.5 or more, so one mass stands for them only roughly.", "Holes, at Γ: the conductivity mass is 0.80, and α uses ⟨√m⟩² = 0.71, over 3 bands. Summed over the polar modes, α is 1.45, and with a mean phonon of 18 meV the length √(ħ/2mω) is 17.5 Å. The polaron is bound by 26.0 meV, and its mass is 1.1. With the band's anisotropy, the coupling adds to the polaron's mass, to first order, as α = 1.71 would in a round band. By direction and band, the masses run from about 0.23 to 1.6 or more, so one mass stands for them only roughly.", "Each band within 0.12 eV of an edge is calculated out to 0.4 Å⁻¹ from it, and interpolated smoothly between the calculated directions. The conductivity mass is from the carriers' mean squared speed in those bands, by Boltzmann's weights. Their kT is set to two fifths of the phonons' energy, so that a parabolic band's current would be carried at that energy.", "For the coupling and the range of masses, a band is taken as a parabola in each direction, which understates α and the polaron's mass where it flattens further out. Where it doesn't reach the phonons' energy, the parabola is fitted where it comes nearest to that, and is rough. In the coupling, a split-off band counts by its Boltzmann factor at 300 K, or is left out if it's over 0.04 eV away and flat in some direction. A polaron's mass is the conductivity mass times the factor that Feynman's whole solution gives for the ellipsoid that best fits its band.", "With so narrow a calculated gap, ε∞ and a light band's mass can be far off, and the polarons' values with them."]}, "run_times": {"this_property": ["r²SCAN+rVV10 finite-difference Γ-point phonons with their ground state (12 atoms, 80 k-points): 2.0 min on 16 vCPUs (AMD EPYC).", "r²SCAN DFPT permittivity and Born charges with their ground state (12 atoms, 80 k-points, further k-points of its own for the field's response): 82 s on 16 vCPUs (AMD EPYC).", "r²SCAN+rVV10 single point with band energies, 2 runs (12 atoms, 24 k-points, bands at 56 k-points): 12 to 19 s each on 16 vCPUs (AMD EPYC).", "Together these used 62 vCPU-minutes."]}}